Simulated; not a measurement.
{"material": "amorphous Si₀.₈Be₀.₂O₁.₈ on Si", "family": "amorphous insulators on silicon, germanium and other cubic channels", "design": {"channel": "Si", "host": "Si", "guest": "Be", "share": 0.2, "nitrogen": 0}, "what": "one periodic stack of amorphous Si₀.₈Be₀.₂O₁.₈ and Si(001), with two interfaces", "formula": "Be9O97Si124", "method": "A stack is periodic, with two abrupt interfaces on Si(001), and has no native oxide, interlayer, hydrogen or fixed charge. The insulator has just enough extra anions to take the electrons of the faces' cut bonds. The insulator was melted and quenched between the faces by the learned potential PET-MAD, with every mass set to 25 u, under restraints that keep the channel whole, its back bonds free of anions, the anions apart and the film unpolarised. Then r²SCAN relaxed it for up to about eight steps at one k-point, with the channel's inner planes held, and lined up the two sides by the potentials at their atoms. The insulator's edges are medians over 6 cells of the glass alone, which PET-MAD quenched and r²SCAN relaxed. They are from PBE0 with 1/ε∞ of exact exchange, in one snapshot of PET-MAD's zero-point and 300 K vibrations. The channel's edges are HSE06's at r²SCAN's lattice, with the valence edge raised as spin–orbit coupling raises r²SCAN's. The code is our DFT code, but for the channel's lattice and spin–orbit shift and the glass's ε∞, which are VASP's.", "check_against_measurements": {"summary": "This method failed its check, against internal photoemission from one group on 12 channels and photoemission from seven groups on silicon. Between channels, a change in the insulator's conduction edge over the channel's valence edge was 0.68 eV off (root mean square), where 0.5 was allowed and predicting no change gives 0.70. A change of insulator was 0.69 eV off for electrons, against 0.64, and 0.87 for holes, against 0.92. Without silica, both were about twice as far off as predicting no change. Against internal photoemission, the conduction edges of insulators other than silica lay 0.5 eV too low on silicon, on average, and 0.5 eV too high on germanium. Barriers for holes were 0.7 eV too high on average, and Al₂O₃'s and HfO₂'s on silicon 0.9 to 2.3 eV too high. Nine of the alloy channels weren't compared, SiGe among them. The channel's gap, which the barrier for electrons subtracts, is unchecked, as are the density, the permittivity and the bonds.", "properties": {}}, "caveats": ["The potential feels no long-range field, and it sets where the ions near the interface end up, and so the interface's dipole. Melting eight pairs again in r²SCAN moved their mean barriers by up to 0.7 eV, and the standard errors leave that out.", "A stack has a gap if r²SCAN gives it over 0.3 eV at its one k-point. The others are averaged in, and the mean is unsound if they are the majority.", "By our own rule, a cell is partly crystallised if its cations' strongest Bragg peak is over half a perfect crystal's. Glassy ones have 0.15 to 0.4 of it, and some lie between.", "The hybrid's gaps of these glasses can miss those of real films by about 2 eV either way. Silica's is 9.9 eV against a measured 8.9 (Afanas'ev and Stesmans, 2000)."], "against_photoemission": "This very pair wasn't compared. In the check's SiO₂ on Si, the insulator's conduction edge over the channel's valence edge is 0.11 eV below the median of 3 series of measurements (whose values span 0.2 eV), and the barrier for holes is 1.13 eV above the median of 5 series of measurements (whose values span 0.5 eV). This design may miss by another amount.", "this_stack": {"electron_barrier_ev": 3.025, "hole_barrier_ev": 5.154, "r2scan_gap_at_one_k_point_ev": 0.621}, "mean_of_all_stacks": {"electron_barrier_ev": 3.11, "hole_barrier_ev": 5.065, "percent_with_a_gap": 80.0}, "partly_crystallised": false, "strongest_bragg_peak_of_the_cations": 0.179, "mean_atom_of_the_channel_faces": {"bonds_to_insulator_anions": 1.938, "bonds_to_insulator_cations": 0.0, "bonds_along_the_face": 0.125, "share_with_under_four_bonds": 0.0}, "largest_force_left_ev_angstrom": 0.093, "quench_ps": 13.8, "structure_from_learned_potential": {"lattice_angstrom": [[10.88, 0.0, 0.0], [0.0, 10.88, 0.0], [0.0, 0.0, 30.769]], "sites_fractional": [["Si", 0.0525, 0.0527, 0.4472], ["Si", 0.2165, 0.2067, 0.4394], ["Si", 0.9847, 0.4827, 0.4391], ["Si", 0.2639, 0.7777, 0.4374], ["Si", 0.4829, 0.9501, 0.4712], ["Si", 0.7675, 0.2802, 0.4484], ["Si", 0.5281, 0.5311, 0.4294], ["Si", 0.7289, 0.7376, 0.4339], ["Si", 0.1307, 0.3719, 0.3984], ["Si", 0.371, 0.127, 0.3942], ["Si", 0.1223, 0.8914, 0.3981], ["Si", 0.3754, 0.639, 0.3935], ["Si", 0.6345, 0.3745, 0.395], ["Si", 0.8775, 0.1281, 0.4062], ["Si", 0.609, 0.8955, 0.4025], ["Si", 0.8785, 0.6275, 0.3946], ["Si", 0.998, 0.2489, 0.3555], ["Si", 0.2511, 0.0014, 0.3518], ["Si", 0.0036, 0.7573, 0.354], ["Si", 0.2519, 0.5013, 0.354], ["Si", 0.5019, 0.2513, 0.3537], ["Si", 0.7514, 0.005, 0.3581], ["Si", 0.5049, 0.7621, 0.3528], ["Si", 0.7555, 0.5009, 0.3513], ["Si", 0.125, 0.125, 0.3094], ["Si", 0.375, 0.375, 0.3094], ["Si", 0.125, 0.625, 0.3094], ["Si", 0.375, 0.875, 0.3094], ["Si", 0.625, 0.125, 0.3094], ["Si", 0.875, 0.375, 0.3094], ["Si", 0.625, 0.625, 0.3094], ["Si", 0.875, 0.875, 0.3094], ["Si", 0.0, 0.0, 0.2652], ["Si", 0.25, 0.25, 0.2652], ["Si", 0.0, 0.5, 0.2652], ["Si", 0.25, 0.75, 0.2652], ["Si", 0.5, 0.0, 0.2652], ["Si", 0.75, 0.25, 0.2652], ["Si", 0.5, 0.5, 0.2652], ["Si", 0.75, 0.75, 0.2652], ["Si", 0.125, 0.375, 0.221], ["Si", 0.375, 0.125, 0.221], ["Si", 0.125, 0.875, 0.221], ["Si", 0.375, 0.625, 0.221], ["Si", 0.625, 0.375, 0.221], ["Si", 0.875, 0.125, 0.221], ["Si", 0.625, 0.875, 0.221], ["Si", 0.875, 0.625, 0.221], ["Si", 0.0, 0.25, 0.1768], ["Si", 0.25, 0.0, 0.1768], ["Si", 0.0, 0.75, 0.1768], ["Si", 0.25, 0.5, 0.1768], ["Si", 0.5, 0.25, 0.1768], ["Si", 0.75, 0.0, 0.1768], ["Si", 0.5, 0.75, 0.1768], ["Si", 0.75, 0.5, 0.1768], ["Si", 0.125, 0.125, 0.1326], ["Si", 0.375, 0.375, 0.1326], ["Si", 0.125, 0.625, 0.1326], ["Si", 0.375, 0.875, 0.1326], ["Si", 0.625, 0.125, 0.1326], ["Si", 0.875, 0.375, 0.1326], ["Si", 0.625, 0.625, 0.1326], ["Si", 0.875, 0.875, 0.1326], ["Si", 0.0058, 0.9991, 0.0891], ["Si", 0.2519, 0.2522, 0.0849], ["Si", 0.0056, 0.5025, 0.0856], ["Si", 0.2424, 0.7511, 0.0866], ["Si", 0.499, 0.0001, 0.0907], ["Si", 0.743, 0.2562, 0.089], ["Si", 0.5002, 0.4969, 0.0849], ["Si", 0.749, 0.7459, 0.0896], ["Si", 0.1343, 0.3828, 0.0373], ["Si", 0.3829, 0.1193, 0.0433], ["Si", 0.1146, 0.8736, 0.0393], ["Si", 0.3714, 0.6277, 0.0433], ["Si", 0.6217, 0.3671, 0.0371], ["Si", 0.881, 0.1344, 0.0511], ["Si", 0.6199, 0.8713, 0.0486], ["Si", 0.8721, 0.6286, 0.0431], ["Si", 0.9734, 0.2748, 0.0025], ["Si", 0.2723, 0.9782, 0.0012], ["Si", 0.9433, 0.7897, 0.9962], ["Si", 0.2541, 0.5239, 0.9893], ["Si", 0.542, 0.1883, 0.9944], ["Si", 0.7557, 0.0006, 0.0137], ["Si", 0.4755, 0.7753, 0.0021], ["Si", 0.772, 0.4821, 0.9987], ["O", 0.3541, 0.8868, 0.4566], ["Si", 0.5511, 0.1459, 0.7089], ["Si", 0.742, 0.2696, 0.6749], ["Si", 0.5153, 0.7541, 0.7157], ["O", 0.9787, 0.0192, 0.7407], ["O", 0.8341, 0.9264, 0.8761], ["O", 0.3134, 0.7067, 0.7894], ["O", 0.6083, 0.7359, 0.757], ["Si", 0.3774, 0.5818, 0.8093], ["Si", 0.3779, 0.1887, 0.5197], ["O", 0.8744, 0.3837, 0.4461], ["O", 0.8516, 0.6306, 0.5323], ["O", 0.1208, 0.3307, 0.705], ["O", 0.0763, 0.5717, 0.5655], ["O", 0.1659, 0.7869, 0.9064], ["Be", 0.4064, 0.5251, 0.6407], ["O", 0.9276, 0.4628, 0.7283], ["O", 0.8203, 0.6551, 0.6905], ["O", 0.0633, 0.5699, 0.8922], ["O", 0.0535, 0.8986, 0.6754], ["O", 0.2263, 0.2659, 0.6292], ["O", 0.667, 0.1037, 0.9906], ["O", 0.8001, 0.8868, 0.6587], ["O", 0.7442, 0.3209, 0.8127], ["O", 0.683, 0.5131, 0.7387], ["O", 0.5142, 0.7309, 0.5755], ["Si", 0.0773, 0.5114, 0.8444], ["O", 0.3958, 0.0047, 0.788], ["O", 0.0194, 0.1913, 0.9618], ["Be", 0.1579, 0.9075, 0.8845], ["O", 0.2305, 0.952, 0.8475], ["O", 0.768, 0.4035, 0.882], ["Si", 0.9606, 0.5303, 0.5346], ["O", 0.3399, 0.5705, 0.8599], ["Si", 0.1037, 0.8998, 0.6263], ["O", 0.3249, 0.4472, 0.6781], ["Si", 0.7514, 0.2592, 0.8685], ["O", 0.8678, 0.1751, 0.8787], ["O", 0.5392, 0.5212, 0.6249], ["O", 0.9629, 0.7337, 0.9478], ["O", 0.8447, 0.9032, 0.9867], ["O", 0.0111, 0.7985, 0.5219], ["O", 0.1225, 0.4941, 0.6404], ["O", 0.7288, 0.2704, 0.4998], ["O", 0.0846, 0.16, 0.5714], ["O", 0.5409, 0.5295, 0.904], ["Si", 0.7449, 0.7477, 0.6584], ["Si", 0.9533, 0.1118, 0.7806], ["O", 0.591, 0.2569, 0.6756], ["O", 0.1847, 0.7069, 0.4721], ["O", 0.3127, 0.6026, 0.6084], ["Si", 0.6248, 0.6363, 0.9279], ["O", 0.4341, 0.6273, 0.707], ["O", 0.6222, 0.9735, 0.9137], ["O", 0.6273, 0.6321, 0.4489], ["O", 0.171, 0.3979, 0.8419], ["Be", 0.714, 0.8753, 0.8966], ["O", 0.6367, 0.4722, 0.5277], ["Si", 0.3214, 0.5381, 0.7227], ["O", 0.3835, 0.3475, 0.8784], ["O", 0.431, 0.0612, 0.8721], ["O", 0.5987, 0.7625, 0.6728], ["O", 0.1035, 0.6141, 0.8077], ["Si", 0.0848, 0.9288, 0.7252], ["Si", 0.9963, 0.0525, 0.551], ["O", 0.4582, 0.3073, 0.5343], ["Si", 0.6427, 0.6037, 0.7786], ["Si", 0.7383, 0.3655, 0.5424], ["Be", 0.5937, 0.6473, 0.6075], ["Si", 0.1199, 0.1258, 0.9318], ["Be", 0.6099, 0.8194, 0.5467], ["O", 0.8138, 0.7977, 0.4713], ["O", 0.1821, 0.2278, 0.9019], ["O", 0.9996, 0.0473, 0.8248], ["Be", 0.76, 0.9868, 0.5659], ["O", 0.268, 0.7592, 0.5471], ["O", 0.2224, 0.0489, 0.9577], ["O", 0.6238, 0.1963, 0.8751], ["O", 0.7222, 0.557, 0.9571], ["O", 0.41, 0.1086, 0.7094], ["O", 0.7522, 0.5829, 0.8141], ["Be", 0.1472, 0.7548, 0.5171], ["O", 0.9481, 0.453, 0.8295], ["O", 0.4656, 0.4446, 0.4663], ["O", 0.9939, 0.2487, 0.7719], ["O", 0.6921, 0.3347, 0.5907], ["O", 0.0468, 0.0354, 0.5001], ["O", 0.3238, 0.1331, 0.5643], ["Be", 0.0121, 0.3479, 0.7368], ["Si", 0.3762, 0.6742, 0.5628], ["Si", 0.5451, 0.0921, 0.9031], ["O", 0.1525, 0.6192, 0.9706], ["O", 0.8829, 0.4073, 0.5458], ["O", 0.2161, 0.9952, 0.7282], ["Si", 0.3596, 0.9921, 0.7378], ["O", 0.8532, 0.0763, 0.5481], ["O", 0.6319, 0.0294, 0.692], ["Si", 0.187, 0.3742, 0.663], ["O", 0.094, 0.8091, 0.7568], ["O", 0.1305, 0.751, 0.6211], ["O", 0.0489, 0.0178, 0.9033], ["O", 0.7602, 0.4203, 0.6636], ["Si", 0.493, 0.444, 0.5179], ["O", 0.5292, 0.7045, 0.9607], ["O", 0.5871, 0.1904, 0.7585], ["O", 0.4053, 0.5524, 0.535], ["O", 0.5517, 0.8715, 0.5067], ["O", 0.0118, 0.9416, 0.5878], ["O", 0.8741, 0.3766, 0.984], ["O", 0.4222, 0.8667, 0.7194], ["O", 0.0283, 0.5156, 0.4879], ["Si", 0.0896, 0.6792, 0.9272], ["O", 0.7862, 0.2704, 0.7253], ["Si", 0.7254, 0.0165, 0.65], ["O", 0.3308, 0.4839, 0.9455], ["Si", 0.2112, 0.1421, 0.5989], ["O", 0.3416, 0.4789, 0.7705], ["Si", 0.4014, 0.4841, 0.8988], ["O", 0.8036, 0.1498, 0.6527], ["O", 0.2677, 0.2381, 0.4882], ["O", 0.6883, 0.7345, 0.8977], ["Si", 0.8668, 0.7752, 0.5206], ["Si", 0.807, 0.5141, 0.7073], ["O", 0.2103, 0.0084, 0.624], ["O", 0.3749, 0.8775, 0.9851], ["O", 0.4564, 0.0882, 0.4913], ["O", 0.4942, 0.1767, 0.9445], ["Be", 0.6534, 0.4327, 0.6233], ["Si", 0.1712, 0.6908, 0.7703], ["O", 0.8011, 0.1054, 0.7873], ["Si", 0.805, 0.459, 0.8343], ["Si", 0.1527, 0.6094, 0.609], ["Si", 0.9254, 0.0351, 0.8701], ["O", 0.6675, 0.0069, 0.6026], ["O", 0.2788, 0.186, 0.8247], ["O", 0.5243, 0.5701, 0.807], ["O", 0.7582, 0.8474, 0.549], ["Si", 0.2544, 0.2883, 0.8612], ["O", 0.7282, 0.6753, 0.6135], ["Si", 0.7278, 0.2219, 0.7702], ["Si", 0.3323, 0.047, 0.8336], ["O", 0.1933, 0.613, 0.7248]]}, "structure_after_r2scan": {"lattice_angstrom": [[10.88, 0.0, 0.0], [0.0, 10.88, 0.0], [0.0, 0.0, 30.769]], "sites_fractional": [["Si", 0.0521, 0.0474, 0.4483], ["Si", 0.2118, 0.2019, 0.4415], ["Si", 0.9837, 0.4785, 0.4405], ["Si", 0.2643, 0.7721, 0.4377], ["Si", 0.4857, 0.9402, 0.4722], ["Si", 0.7682, 0.2767, 0.4483], ["Si", 0.5288, 0.5267, 0.4302], ["Si", 0.7282, 0.7306, 0.4353], ["Si", 0.1307, 0.3688, 0.3988], ["Si", 0.3619, 0.1345, 0.3924], ["Si", 0.1221, 0.888, 0.3993], ["Si", 0.3759, 0.6342, 0.3947], ["Si", 0.6357, 0.3724, 0.3958], ["Si", 0.8786, 0.1248, 0.4074], ["Si", 0.6098, 0.8908, 0.4031], ["Si", 0.8798, 0.6248, 0.3953], ["Si", 0.9968, 0.2469, 0.3558], ["Si", 0.2487, 0.9978, 0.3521], ["Si", 0.0031, 0.7561, 0.3542], ["Si", 0.2515, 0.4998, 0.3543], ["Si", 0.5038, 0.2514, 0.3538], ["Si", 0.7511, 0.0038, 0.3586], ["Si", 0.5031, 0.7588, 0.3534], ["Si", 0.7554, 0.4996, 0.3516], ["Si", 0.125, 0.125, 0.3094], ["Si", 0.375, 0.375, 0.3094], ["Si", 0.125, 0.625, 0.3094], ["Si", 0.375, 0.875, 0.3094], ["Si", 0.625, 0.125, 0.3094], ["Si", 0.875, 0.375, 0.3094], ["Si", 0.625, 0.625, 0.3094], ["Si", 0.875, 0.875, 0.3094], ["Si", 0.0, 0.0, 0.2652], ["Si", 0.25, 0.25, 0.2652], ["Si", 0.0, 0.5, 0.2652], ["Si", 0.25, 0.75, 0.2652], ["Si", 0.5, 0.0, 0.2652], ["Si", 0.75, 0.25, 0.2652], ["Si", 0.5, 0.5, 0.2652], ["Si", 0.75, 0.75, 0.2652], ["Si", 0.125, 0.375, 0.221], ["Si", 0.375, 0.125, 0.221], ["Si", 0.125, 0.875, 0.221], ["Si", 0.375, 0.625, 0.221], ["Si", 0.625, 0.375, 0.221], ["Si", 0.875, 0.125, 0.221], ["Si", 0.625, 0.875, 0.221], ["Si", 0.875, 0.625, 0.221], ["Si", 0.0, 0.25, 0.1768], ["Si", 0.25, 0.0, 0.1768], ["Si", 0.0, 0.75, 0.1768], ["Si", 0.25, 0.5, 0.1768], ["Si", 0.5, 0.25, 0.1768], ["Si", 0.75, 0.0, 0.1768], ["Si", 0.5, 0.75, 0.1768], ["Si", 0.75, 0.5, 0.1768], ["Si", 0.125, 0.125, 0.1326], ["Si", 0.375, 0.375, 0.1326], ["Si", 0.125, 0.625, 0.1326], ["Si", 0.375, 0.875, 0.1326], ["Si", 0.625, 0.125, 0.1326], ["Si", 0.875, 0.375, 0.1326], ["Si", 0.625, 0.625, 0.1326], ["Si", 0.875, 0.875, 0.1326], ["Si", 0.0067, 0.9979, 0.0895], ["Si", 0.2527, 0.2514, 0.0855], ["Si", 0.0063, 0.5019, 0.086], ["Si", 0.2428, 0.7497, 0.0871], ["Si", 0.4997, 0.999, 0.0911], ["Si", 0.7436, 0.255, 0.0894], ["Si", 0.5008, 0.4953, 0.0855], ["Si", 0.7491, 0.7454, 0.09], ["Si", 0.1352, 0.381, 0.0378], ["Si", 0.3821, 0.1181, 0.044], ["Si", 0.1148, 0.8713, 0.0398], ["Si", 0.3715, 0.6253, 0.0442], ["Si", 0.6208, 0.3649, 0.0374], ["Si", 0.8817, 0.1327, 0.0521], ["Si", 0.6201, 0.8699, 0.049], ["Si", 0.8715, 0.6268, 0.0439], ["Si", 0.974, 0.2722, 0.004], ["Si", 0.2732, 0.975, 0.0027], ["Si", 0.9432, 0.7872, 0.9978], ["Si", 0.2531, 0.5217, 0.9909], ["Si", 0.5422, 0.1848, 0.9962], ["Si", 0.7567, 0.9994, 0.015], ["Si", 0.4757, 0.7726, 0.0036], ["Si", 0.7722, 0.4793, 0.0002], ["O", 0.3555, 0.879, 0.4581], ["Si", 0.5476, 0.1329, 0.7095], ["Si", 0.7394, 0.2553, 0.6755], ["Si", 0.5125, 0.7419, 0.7178], ["O", 0.9724, 0.0001, 0.7427], ["O", 0.8305, 0.9213, 0.8792], ["O", 0.3096, 0.6921, 0.7904], ["O", 0.6056, 0.724, 0.7592], ["Si", 0.3756, 0.5684, 0.8103], ["Si", 0.3792, 0.1775, 0.5199], ["O", 0.8714, 0.3843, 0.45], ["O", 0.8493, 0.6174, 0.5331], ["O", 0.1224, 0.3159, 0.7064], ["O", 0.0718, 0.5587, 0.5682], ["O", 0.1615, 0.7823, 0.9065], ["Be", 0.4058, 0.5073, 0.6408], ["O", 0.9256, 0.4468, 0.7288], ["O", 0.8176, 0.6415, 0.6919], ["O", 0.0596, 0.5643, 0.8933], ["O", 0.0569, 0.8927, 0.676], ["O", 0.2311, 0.2462, 0.6314], ["O", 0.6697, 0.1042, 0.9916], ["O", 0.7989, 0.8728, 0.661], ["O", 0.7419, 0.3085, 0.8133], ["O", 0.6817, 0.4995, 0.7399], ["O", 0.5125, 0.7151, 0.5761], ["Si", 0.0735, 0.5026, 0.846], ["O", 0.397, 0.9974, 0.7896], ["O", 0.0186, 0.1884, 0.9629], ["Be", 0.1548, 0.9031, 0.885], ["O", 0.227, 0.9483, 0.848], ["O", 0.7609, 0.3933, 0.8826], ["Si", 0.9595, 0.5185, 0.5355], ["O", 0.3394, 0.5624, 0.8612], ["Si", 0.1085, 0.8842, 0.6272], ["O", 0.3272, 0.4313, 0.6795], ["Si", 0.7475, 0.2489, 0.8693], ["O", 0.8665, 0.1689, 0.8797], ["O", 0.5394, 0.5047, 0.6258], ["O", 0.961, 0.729, 0.9495], ["O", 0.8466, 0.9021, 0.9882], ["O", 0.0092, 0.7852, 0.5234], ["O", 0.1263, 0.4754, 0.641], ["O", 0.7275, 0.26, 0.4998], ["O", 0.0876, 0.1431, 0.5735], ["O", 0.5391, 0.5242, 0.9061], ["Si", 0.7413, 0.7342, 0.66], ["Si", 0.9481, 0.0966, 0.7814], ["O", 0.5881, 0.2436, 0.6761], ["O", 0.1868, 0.7005, 0.4729], ["O", 0.3131, 0.5881, 0.61], ["Si", 0.6242, 0.6307, 0.9295], ["O", 0.4335, 0.614, 0.7097], ["O", 0.6176, 0.9636, 0.9169], ["O", 0.6268, 0.627, 0.4516], ["O", 0.17, 0.3913, 0.844], ["Be", 0.7103, 0.8684, 0.8986], ["O", 0.6362, 0.4618, 0.5299], ["Si", 0.3217, 0.5226, 0.7239], ["O", 0.3832, 0.3408, 0.8805], ["O", 0.4281, 0.0514, 0.8741], ["O", 0.597, 0.7527, 0.6754], ["O", 0.0976, 0.6019, 0.808], ["Si", 0.0832, 0.9161, 0.7265], ["Si", 0.9991, 0.0367, 0.5523], ["O", 0.4604, 0.2951, 0.5345], ["Si", 0.6405, 0.5908, 0.7794], ["Si", 0.7383, 0.3532, 0.5427], ["Be", 0.593, 0.6288, 0.6064], ["Si", 0.1187, 0.1208, 0.9333], ["Be", 0.609, 0.8073, 0.5484], ["O", 0.8104, 0.7905, 0.4735], ["O", 0.1823, 0.2207, 0.903], ["O", 0.9944, 0.0355, 0.8262], ["Be", 0.76, 0.9721, 0.5677], ["O", 0.2632, 0.7427, 0.5495], ["O", 0.2211, 0.0445, 0.9592], ["O", 0.622, 0.1837, 0.8768], ["O", 0.7235, 0.5513, 0.9577], ["O", 0.4066, 0.0949, 0.7101], ["O", 0.7504, 0.5718, 0.815], ["Be", 0.1453, 0.7427, 0.5176], ["O", 0.9452, 0.4398, 0.8322], ["O", 0.4673, 0.4387, 0.4671], ["O", 0.9903, 0.2328, 0.772], ["O", 0.6945, 0.3201, 0.5913], ["O", 0.0476, 0.0233, 0.5013], ["O", 0.3277, 0.1198, 0.5647], ["Be", 0.0106, 0.3322, 0.737], ["Si", 0.3741, 0.6591, 0.5638], ["Si", 0.5414, 0.0823, 0.9054], ["O", 0.1529, 0.6166, 0.9711], ["O", 0.8831, 0.3945, 0.5465], ["O", 0.2122, 0.9853, 0.7329], ["Si", 0.357, 0.9806, 0.7398], ["O", 0.8557, 0.0607, 0.5513], ["O", 0.6297, 0.0167, 0.6934], ["Si", 0.1898, 0.3564, 0.6642], ["O", 0.0925, 0.7931, 0.7562], ["O", 0.1317, 0.7341, 0.6251], ["O", 0.0473, 0.013, 0.9047], ["O", 0.7581, 0.4058, 0.6646], ["Si", 0.4935, 0.4322, 0.5184], ["O", 0.5312, 0.6991, 0.963], ["O", 0.5827, 0.1789, 0.7591], ["O", 0.4019, 0.5351, 0.5374], ["O", 0.5507, 0.8657, 0.5098], ["O", 0.0167, 0.9249, 0.5888], ["O", 0.8755, 0.3748, 0.9857], ["O", 0.4172, 0.8531, 0.7222], ["O", 0.0313, 0.5092, 0.4894], ["Si", 0.0865, 0.6748, 0.928], ["O", 0.7821, 0.2562, 0.726], ["Si", 0.7238, 0.0018, 0.6517], ["O", 0.3303, 0.4771, 0.9476], ["Si", 0.216, 0.1248, 0.5996], ["O", 0.3393, 0.464, 0.7721], ["Si", 0.4004, 0.4779, 0.9007], ["O", 0.802, 0.1352, 0.654], ["O", 0.2659, 0.2291, 0.4903], ["O", 0.6861, 0.7283, 0.8986], ["Si", 0.865, 0.7622, 0.5219], ["Si", 0.8051, 0.4998, 0.708], ["O", 0.2178, 0.99, 0.624], ["O", 0.3757, 0.8747, 0.9862], ["O", 0.4575, 0.0802, 0.4905], ["O", 0.4911, 0.1677, 0.9464], ["Be", 0.6535, 0.417, 0.6236], ["Si", 0.1687, 0.6751, 0.7705], ["O", 0.796, 0.0925, 0.7883], ["Si", 0.8019, 0.4476, 0.8353], ["Si", 0.153, 0.5939, 0.6105], ["Si", 0.9229, 0.0283, 0.872], ["O", 0.666, 0.9906, 0.6043], ["O", 0.2813, 0.181, 0.8259], ["O", 0.5225, 0.5546, 0.8078], ["O", 0.7577, 0.8328, 0.5515], ["Si", 0.2548, 0.2819, 0.8626], ["O", 0.7246, 0.6614, 0.6153], ["Si", 0.7235, 0.2091, 0.7708], ["Si", 0.3316, 0.0407, 0.8347], ["O", 0.1923, 0.5953, 0.7257]]}, "definitions": "The barrier for holes is the channel's valence edge less the insulator's, and that for electrons is the insulator's conduction edge less the channel's. By our own rule, the glass's valence edge passes over one filled level for every 20 anions, which in oxides usually puts it 0.2 to 0.7 eV under the highest, and with nitrogen can put it further. Its conduction edge passes over up to as many empty levels that are spread over fewer than ten atoms.", "run_times": ["r²SCAN and HSE06 on the channel's crystal in our DFT code (8 atoms): 26 s on 16 vCPUs (Intel Xeon).", "melt, quench and vibrations of the glass with PET-MAD, 6 runs (126 atoms): 2,245 to 2,468 s each on 4 vCPUs (AMD EPYC).", "r²SCAN relaxation of the glass in our DFT code, 6 runs (126 atoms): 110 to 371 s each on 16 vCPUs (AMD EPYC).", "levels of the glass in our DFT code, once with HSE06 and twice with dielectric-dependent PBE0, 6 runs (126 atoms): 200 to 376 s each on 16 vCPUs (AMD EPYC, Intel Xeon).", "melt and quench of the insulator on the channel with PET-MAD, 10 runs (230 atoms): 702 to 1,488 s each on 16 vCPUs (AMD EPYC, Intel Xeon).", "r²SCAN relaxation of the stack in our DFT code, 10 runs (230 atoms): 87 to 315 s each on 16 vCPUs (AMD EPYC, Intel Xeon)."]}